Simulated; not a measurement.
{"formula": "Ca3Fe2O5Cl2", "space_group": "I4/mmm", "property": "dielectric response", "method": {"name": "r²SCAN+U+rVV10 (U = 2.5 eV on Fe) finite displacements for the vibrations and the Born charges, by forces and Berry phases, and HSE06 perturbation theory for the electronic permittivity, at 0 K, in its magnetic order and averaged over that order's domains", "program": "dft", "known_error": "In our tests of this method on magnetic insulators in which HSE06 gave a value, most of them with a U, the electronic permittivity was typically 5% from the measured one (12 crystals, whose mean errors reached 10%), and the static one typically 7% (15, many measured at room temperature, whose mean errors reached 21%)."}, "notes": ["Perturbation theory here doesn't take r²SCAN with spin, so the electronic permittivity is HSE06's, on the same structure.", "The indices and the reflectance, at normal incidence, hold well below the gap and above the vibrations, and the polarisability is by Clausius and Mossotti's relation. A single permittivity is a mean over directions, and the single index and the reflectance follow from the mean electronic permittivity. The principal indices are listed lowest first, and the birefringence is their spread.", "Tensors have x along a and y in the plane of a and b, and a Born tensor is that of the atom at its site's listed position, with a row for each direction of the field. An element's sites are numbered in the structure's order.", "The listed frequencies are harmonic, at Γ and transverse, with each degenerate set given once, and a negative one is imaginary. Stability away from Γ wasn't calculated.", "The remaining notes are on the crystal's structure and ground state.", "In our tests on oxides, the gap in r²SCAN with a U missed measured ones by 0.5 eV on average, and was about as often too wide as too narrow.", "r²SCAN+U+rVV10 can choose the wrong magnetic order, or give one to a crystal that really has none."], "values": {"static_permittivity": null, "electronic_permittivity": 4.15, "ionic_permittivity": null, "refractive_index": 2.04, "principal_refractive_indices": [1.976, 2.067, 2.067], "birefringence": 0.092, "reflectance_below_the_gap": 0.117, "electronic_polarisability_Å3_per_formula_unit": 20.8, "static_permittivity_tensor": null, "electronic_permittivity_tensor": [[4.27, 0, 0], [0, 4.27, 0], [0, 0, 3.9]], "born_charges_e": [{"site": "Ca1", "mean": 2.4, "tensor": [[2.56, 0, 0], [0, 2.56, 0], [0, 0, 2.07]]}, {"site": "Ca2", "mean": 2.51, "tensor": [[2.46, 0, 0], [0, 2.46, 0], [0, 0, 2.6]]}, {"site": "Fe", "mean": 3.62, "tensor": [[4.07, 0, 0], [0, 4.07, 0], [0, 0, 2.72]]}, {"site": "O1", "mean": -1.99, "tensor": [[-1.66, 0, 0], [0, -1.66, 0], [0, 0, -2.64]]}, {"site": "O2", "mean": -2.48, "tensor": [[-3.71, 0, 0], [0, -2.07, 0], [0, 0, -1.66]]}, {"site": "Cl", "mean": -1.37, "tensor": [[-1.19, 0, 0], [0, -1.19, 0], [0, 0, -1.72]]}], "infrared_active_frequencies_cm-1": [-75, 94, 128, 179, 180, 231, 247, 304, 375, 621, 792], "permittivity_that_each_adds": null, "other_optical_frequencies_cm-1": [80, 140, 173, 205, 217, 217, 247, 290, 300, 475, 618], "highest_polar_longitudinal_frequency_cm-1": 819}, "structure": {"cell": {"a": 3.859, "c": 22.872}, "sites": [["Ca", "2a", 0, 0, 0], ["Ca", "4e", 0, 0, 0.1554], ["Fe", "4e", 0, 0, 0.4179], ["O", "2b", 0, 0, 0.5], ["O", "8g", 0, 0.5, 0.0932], ["Cl", "4e", 0, 0, 0.2948]], "relaxed_in": "r²SCAN+U+rVV10 (U = 2.5 eV on Fe)", "starting_structure": "a calculated one from the Materials Project"}, "ground_state": {"method": "r²SCAN+U+rVV10", "program": "dft", "energy_above_hull_meV_per_atom": 16, "magnetic_order": "antiferromagnetic"}, "notes_on_the_results": {"notes": ["The static permittivity is too unsure to count as a result. A vibration at Γ is imaginary, at 75i cm⁻¹, so in r²SCAN+U+rVV10 the crystal would distort, unless zero-point motion or heat holds it. The ions' response holds only at a minimum. Moving the atoms along the vibration at 75i cm⁻¹ would lower the space group to Imm2 or Fmm2, or further, depending on how its components are combined. From the electrons and the real vibrations alone, the static permittivity would be 12.2 in the plane of a and b and 26.1 along c, with a mean of 16.8. That leaves out a polar vibration that came out imaginary or at zero, so a real crystal's value may be far higher for a field along that vibration's dipole.", "The lowest optical vibration's kinetic energy is 80% Ca and 19% O, and the highest one's 92% O.", "By site, the lowest vibration's kinetic energy is 78% Ca1 and 16% O1.", "The structure's symmetry forbids piezoelectricity.", "For comparison, the crystal was relaxed again and calculated wholly in PBEsol, with a U of 3.5 eV on Fe, without dispersion forces. Its volume there is 0.5% smaller. Its gap on the k-mesh is then 1.99 eV. That gives a mean electronic permittivity of 5.22 and no firm static one, with the lowest vibration at 96i cm⁻¹. That relaxation, and any run in PBEsol with phonons or Berry phases, count in this record's times, but not in its values."]}, "run_times": {"this_property": ["r²SCAN+U+rVV10 finite-difference Γ-point phonons with their ground state (24 atoms, 48 k-points, spin-polarised): 5.6 min on 16 vCPUs (AMD EPYC).", "r²SCAN+U+rVV10 single point with Berry-phase polarisation, 17 runs (24 atoms, 6×6×6 k-mesh, spin-polarised): 28 to 92 s each on 16 vCPUs (AMD EPYC), summing to 17 min.", "HSE06 single point (24 atoms, 24 k-points, spin-polarised): 59 s on 16 vCPUs (AMD EPYC).", "HSE06 DFPT permittivity and Born charges with their ground state (24 atoms, 24 k-points, further k-points of its own for the field's response, spin-polarised): 5.6 min on 32 vCPUs (AMD EPYC).", "PBEsol+U single point (24 atoms, 36 k-points, spin-polarised): 25 s on 4 vCPUs (AMD EPYC).", "PBEsol+U single point (24 atoms, 189 k-points, spin-polarised): 18 s on 16 vCPUs (AMD EPYC).", "PBEsol+U relaxation (24 atoms, 36 k-points, spin-polarised, 5 steps): 13 s on 16 vCPUs (AMD EPYC).", "PBEsol+U single point with band energies, 3 runs (24 atoms, 189 k-points, spin-polarised): from 19 s (bands at 11 k-points) to 32 s (bands at 45 k-points) on 16 vCPUs (AMD EPYC), summing to 80 s.", "PBEsol+U DFPT Γ-point phonons, permittivity and Born charges with their ground state (24 atoms, 48 k-points, 96-point k-mesh for the field's response in a reduced basis, spin-polarised): 27 min on 16 vCPUs (AMD EPYC).", "Together these used 17 vCPU-hours."]}}